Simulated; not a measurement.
{"series": "Loss of NH2 from MCl(NH2)2 as a radical, in the gas", "what_changes": "the central atom, M", "about": "These values are gathered from the members' own records, and the series may have further members that aren't given here. A pair of members is compared in the methods that have both. The methods disagree on it if two put it in opposite orders, each by more than any stated margin, and it's otherwise too close to tell if one is within that margin. Signs are counted likewise. A percentage is null where the mean size is within the margin. Agreement between methods doesn't show that they're right.", "quantities": [{"quantity": "the reaction's enthalpy at 298 K, in kJ/mol", "methods_and_checks": ["Single points, in Gaussian bases, on PBE0-D3(BJ) structures, with shared vibrational and spin–orbit terms. CCSD(T) is in a triple-zeta basis, with MP2's correction to quadruple zeta. A member may never have been made. The check that follows covers only the members that are marked as within it. On 36 measured main-group bond enthalpies (nearly all to H, halogens or alkyls, and none of them to Ga or In), ωB97M-V is off by a mean of 10 kJ/mol (3.1%), and passes the marks that were set beforehand."], "members": [{"member": "BCl(NH2)2", "ωB97M-V": 546.6, "PBE0-D3(BJ)": 524.8, "r²SCAN-D4": 506.9, "ωB97M(2)": 543.5, "CCSD(T)": 532.8}, {"member": "AlCl(NH2)2", "ωB97M-V": 456.7, "PBE0-D3(BJ)": 428.1, "r²SCAN-D4": 422.7, "ωB97M(2)": 449.9, "CCSD(T)": 447.0}, {"member": "GaCl(NH2)2", "ωB97M-V": 368.6, "PBE0-D3(BJ)": 356.7, "r²SCAN-D4": 346.4, "ωB97M(2)": 375.1, "CCSD(T)": 374.5}, {"member": "InCl(NH2)2", "ωB97M-V": 298.0, "PBE0-D3(BJ)": 281.7, "r²SCAN-D4": 269.6, "ωB97M(2)": 301.6, "CCSD(T)": 295.5}], "agreement": {"margin": 4.0, "all methods": {"on_each_member's_sign": {"agree": 4, "disagree": 0}, "on_each_pair's_order": {"agree": 6, "disagree": 0}}, "PBE0-D3(BJ) against ωB97M-V": {"on_each_member's_sign": {"agree": 4, "disagree": 0}, "on_each_pair's_order": {"agree": 6, "disagree": 0}, "mean_difference": -19.7, "mean_absolute_difference_as_percent_of_the_mean_size": 4.7, "mean_absolute_difference_in_changes_between_members_as_percent_of_their_mean_size": 6.7}, "r²SCAN-D4 against ωB97M-V": {"on_each_member's_sign": {"agree": 4, "disagree": 0}, "on_each_pair's_order": {"agree": 6, "disagree": 0}, "mean_difference": -31.1, "mean_absolute_difference_as_percent_of_the_mean_size": 7.4, "mean_absolute_difference_in_changes_between_members_as_percent_of_their_mean_size": 7.0}, "ωB97M(2) against ωB97M-V": {"on_each_member's_sign": {"agree": 4, "disagree": 0}, "on_each_pair's_order": {"agree": 6, "disagree": 0}, "mean_difference": 0.05, "mean_absolute_difference_as_percent_of_the_mean_size": 1.2, "mean_absolute_difference_in_changes_between_members_as_percent_of_their_mean_size": 5.6}, "CCSD(T) against ωB97M-V": {"on_each_member's_sign": {"agree": 4, "disagree": 0}, "on_each_pair's_order": {"agree": 6, "disagree": 0}, "mean_difference": -5.03, "mean_absolute_difference_as_percent_of_the_mean_size": 1.9, "mean_absolute_difference_in_changes_between_members_as_percent_of_their_mean_size": 8.0}}}, {"quantity": "the length of the bond that breaks, in Å", "methods_and_checks": ["Relaxed in PBE0-D3(BJ), in the DFT code. On 33 measured gas-phase bond lengths, PBE0-D3(BJ) is off by a mean of 0.009 Å (0.5%), and passes the marks that were set beforehand."], "members": [{"member": "BCl(NH2)2", "PBE0-D3(BJ)": 1.404}, {"member": "AlCl(NH2)2", "PBE0-D3(BJ)": 1.757}, {"member": "GaCl(NH2)2", "PBE0-D3(BJ)": 1.798}, {"member": "InCl(NH2)2", "PBE0-D3(BJ)": 2.01}]}]}